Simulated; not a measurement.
{"formula": "Dy2Tc2O7", "space_group": "Fd-3m", "property": "magnetic ordering temperature, exchange couplings and magnons", "method": {"name": "r²SCAN linear response, with a classical Monte Carlo", "program": "Our DFT code and UppASD 6.0.2"}, "notes": ["These values belong to the calculated collinear order, which may well not be the real one, and another order would have others.", "The spins are turned slightly, with all the electrons free to relax, and the energy is mapped on E = −Σ J e·e over pairs of unit vectors, so a positive J favours parallel spins.", "The model leaves out anisotropy, which can hold a collinear order against a small gain.", "The Curie–Weiss temperature is much rougher than an ordering temperature, and can have the wrong sign where couplings compete.", "A coupling's neighbours are the number of such pairs that an atom of its first site has, on average.", "With the same couplings, quantum spins S would have mean-field and Curie–Weiss temperatures (S + 1)/S times as large as these classical ones.", "An element's sites are numbered as they come in the structure.", "The remaining notes are on the crystal's structure and ground state.", "Dy is calculated as trivalent, with its 4f electrons held in the core, so their moment and levels are left out. Its PAW file is pslibrary's, regenerated with an added f projector that was set by agreement with VASP.", "r²SCAN can choose the wrong magnetic order, or give one to a crystal that really has none."], "caution": "Some of these results are doubtful; see the notes after them.", "values": {"neel_temperature_without_4f_moments_K": null, "mean_field_temperature_without_4f_moments_K": null, "curie_weiss_temperature_without_4f_moments_K": -225, "model_keeps_the_order": false, "magnon_bandwidth_meV": null, "mean_spins_with_what_they_induce_μB": {"Tc": 2.85}, "chief_couplings": [{"pair": "Tc–Tc", "distance_Å": 3.61, "neighbours": 2, "spins": "opposed", "J_meV": -12.0}, {"pair": "Tc–Tc", "distance_Å": 3.61, "neighbours": 4, "spins": "half opposed", "J_meV": -5.5}, {"pair": "Tc–Tc", "distance_Å": 6.25, "neighbours": 12, "spins": "33% opposed", "J_meV": {"from": -0.7, "to": -0.3}}, {"pair": "Tc–Tc", "distance_Å": 7.22, "neighbours": 6, "spins": "67% opposed", "J_meV": -0.9}, {"pair": "Tc–Tc", "distance_Å": 7.22, "neighbours": 2, "spins": "parallel", "J_meV": -0.3}, {"pair": "Tc–Tc", "distance_Å": 7.22, "neighbours": 4, "spins": "opposed", "J_meV": 0.2}]}, "structure": {"origin_choice": 2, "cell": {"a": 10.21}, "sites": [["Dy", "16c", 0, 0, 0], ["Tc", "16d", 0.5, 0.5, 0.5], ["O", "8a", 0.125, 0.125, 0.125], ["O", "48f", 0.4132, 0.125, 0.125]], "relaxed_in": "r²SCAN", "starting_structure": "a calculated one from the Materials Project"}, "ground_state": {"method": "r²SCAN", "program": "our DFT code", "energy_above_hull_meV_per_atom": 0, "magnetic_order_without_4f_moments": "antiferromagnetic"}, "notes_on_the_results": {"notes": ["In this calculation it is an insulator. The moment on O2 (0.14 μB) counts as induced, and not as a spin. Induced moments are by Hirshfeld's partitioning. The 4f spins of Dy are left out, since those electrons are held in the core. So these results are for the other spins alone. In the real crystal the 4f spins couple to those, which can change the order, its temperature and its magnons, most where the other spins' own couplings are weak.", "All of one atom's couplings add up to: Tc +22.7 meV. In such a sum each counts as positive where it favours this order. The model fades them out between 7 and 14 Å, and each sum is of the faded ones, though the chief couplings are given whole. Pairs that the crystal's symmetry relates have different couplings in this order, which no Heisenberg model on a rigid lattice would give. The couplings are therefore averaged, and then add up to: Tc +15.4 meV. In the model, parallel spins lie 37 meV per spin above this order, with the structure held.", "Cooled in UppASD, the model ends in a spiral or canted state, 0.92 meV per spin below this order. That gain is 10.7% of the cooled state's energy. In that state the Tc–Tc pairs at 3.61 Å that are opposed in this order have a mean cosine of −0.50, and the Tc–Tc pairs at 3.61 Å that are parallel in this order have a mean cosine of −0.01. That is for the averaged couplings. With those that were calculated, a small turn lowers this order's energy.", "In a classical Monte Carlo (UppASD) the cooled state orders at 10 K, against 67 K in mean field. Since that state isn't the collinear order that was calculated, neither of its temperatures is given as a value. Couplings from small turns may not hold so far from the calculated order, so they suggest only that turning some spins would lower it.", "The response is on a k-mesh of 32 points, with a smearing of 0.05 eV.", "The remaining notes are on the crystal's structure and ground state.", "In its magnetic order, a distortion shifts atoms by up to 0.01 Å, which is averaged out in the structure that is given.", "Without a U, the gap in r²SCAN of a compound with moments on an open d shell can be several times too narrow."]}, "run_times": {"this_property": ["Our DFT code, r²SCAN single point (44 atoms, 36 k-points, spin-polarised, light settings): 15 s on 16 vCPUs (AMD EPYC).", "Our DFT code, r²SCAN single point with exchange couplings (44 atoms, 32 k-points, spin-polarised): 11 min on 16 vCPUs (Intel Xeon).", "UppASD, classical Heisenberg Monte Carlo temperature scan with the model's ground state (8 spins and 744 couplings per cell, supercells of some thousands of spins): 4.3 min on 2 vCPUs (AMD EPYC).", "Together these used 3.1 vCPU-hours."]}}